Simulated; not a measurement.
{"formula": "Ra3Bi2O6", "space_group": "I4/mmm", "property": "spin–orbit splittings at the band edges", "method": {"name": "r²SCAN with spin–orbit coupling", "program": "dft", "known_error": "In our tests on 11 semiconductors with no atom heavier than tellurium, r²SCAN's split-off energies were typically 5% under the measured ones (in Carrier and Wei, arXiv:cond-mat/0403409), while its gaps are usually too narrow, and its spin splittings have had only one test against measurement (Sakano et al., arXiv:1205.3005)."}, "notes": ["The bands, and so the gap, were made self-consistent with spin–orbit coupling, with no atom moved.", "The crystal has an inversion, which with time reversal keeps every level twofold, so no band's spins are split.", "Coordinates of k are in the reciprocal axes of the conventional cell.", "The remaining notes are on the crystal's structure and ground state.", "Nearly all the compounds of Ra from which the hull is built are copies of like elements' compounds, so a missing competing phase is likelier than usual."], "values": {"r²SCAN_gap_without_the_coupling_eV": 0.93, "r²SCAN_gap_with_the_coupling_eV": 0.84, "valence_top_at": "zone-boundary point k = (0.5, 0.5, 0)", "conduction_bottom_at": "near k = (0.38, 0.38, 0)", "valence_spin_splitting_meV": 0, "valence_spin_splitting_coefficient_α_eV_Å": 0, "conduction_spin_splitting_meV": 0, "conduction_spin_splitting_coefficient_α_eV_Å": 0}, "structure": {"cell": {"a": 4.605, "c": 21.055}, "sites": [["Ra", "2a", 0, 0, 0], ["Ra", "4e", 0, 0, 0.1811], ["Bi", "4e", 0, 0, 0.4062], ["O", "4e", 0, 0, 0.307], ["O", "8g", 0, 0.5, 0.093]], "relaxed_in": "r²SCAN", "starting_structure": "a guess, made by putting other elements into another crystal's structure, with its cell estimated from like compounds, by learned potentials and a fit to DFT's volumes"}, "ground_state": {"method": "r²SCAN", "program": "dft", "energy_above_hull_meV_per_atom": 0, "magnetic_order": "none"}, "notes_on_the_results": {"notes": ["Without the coupling, neither edge is a threefold level that lies clear of the other bands, so no split-off energy is given.", "The remaining notes are on the crystal's structure and ground state.", "At its size, the gap in r²SCAN is typically 20 to 40% too narrow, by our tests, and can be under half the real one."]}, "run_times": {"this_property": ["r²SCAN+SOC single point with band energies (11 atoms, 75 k-points, with a search for the band edges over many further k-points): 2.3 min on 16 vCPUs (Intel Xeon)."]}}